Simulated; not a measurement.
{"formula": "Rb3CeNd2Se6", "space_group": "C2/m", "property": "magnetic ground state among collinear orders", "method": {"name": "r²SCAN+rVV10", "program": "our DFT code", "known_error": "On compounds of Ce, Yb and the actinides in our tests, it told rightly whether a magnet has a net moment or is an antiferromagnet in 29 of 41, and gave moments to 30 of 43 that have no magnetic order. Its competing phases and elements may have used any of our builds. Put on one zero, their energies agreed within 0.13 meV per atom in nine of ten, but about one magnetic run in fifty ended in another state."}, "notes": ["The moments are spins alone, and a site's is that within a sphere whose radius is about 0.4 of its atom's shortest bond.", "Nd is calculated as trivalent, with its 4f electrons held in the core, so their moment and levels are left out. Its PAW file is pslibrary's, regenerated with an added f projector that was set by agreement with VASP.", "r²SCAN leaves the 4f electron of trivalent Ce at the Fermi level, which can make an insulator a metal. A partly filled 4f shell has several states in r²SCAN, and a calculation can end in one that is up to 0.1 eV per atom above the lowest.", "The moment on Ce is the spin alone, without the orbital moment, which opposes the spin and is usually larger."], "caution": "Some of these results are doubtful; see the notes after them.", "values": {"magnetic_order_without_the_4f_moments_of_Nd": "ferromagnetic", "kind_of_order_is_decided_in_this_method": false, "net_moment_without_the_4f_moments_of_Nd_μB_per_formula_unit": 1.0, "magnetisation_without_the_4f_moments_of_Nd_T": 0.03, "site_moments_without_the_4f_moments_of_Nd_μB": {"Ce": 1.01}, "list_of_orders": [{"order": "spins opposed in none of the Ce–Ce pairs at 7.54 Å and all at 8.29 Å", "energy_meV_per_magnetic_atom": 0.0}, {"order": "parallel spins", "energy_meV_per_magnetic_atom": 0}, {"order": "spins opposed in 2/3 of the Ce–Ce pairs at 7.54 Å and all at 8.29 Å", "energy_meV_per_magnetic_atom": 0.2}, {"order": "spins opposed in 2/3 of the Ce–Ce pairs at 7.54 Å and none at 8.29 Å", "energy_meV_per_magnetic_atom": 0.2}]}, "structure": {"cell": {"a": 7.545, "b": 13.067, "c": 8.288, "beta": 107.66}, "sites": [["Rb", "2a", 0, 0, 0], ["Rb", "4g", 0, 0.3335, 0], ["Ce", "2d", 0, 0.5, 0.5], ["Nd", "4h", 0, 0.1667, 0.5], ["Se", "4i", 0.233, 0, 0.7034], ["Se", "8j", 0.2352, 0.3326, 0.7035]], "relaxed_in": "r²SCAN+rVV10", "starting_structure": "a calculated one from the Alexandria database"}, "ground_state": {"method": "r²SCAN+rVV10", "program": "our DFT code", "energy_above_hull_meV_per_atom": 0}, "notes_on_the_results": {"notes": ["By their coarse meshes of k-points, the list's energies can be several meV off.", "The magnetic order is undecided, since the lowest states are too close to rank with confidence. One of them has opposed spins and no net moment, and the values are for another.", "This is the lowest state found from seven collinear starts. The list's distances and energies, per Ce, are from rougher runs with fewer k-points, on the structure relaxed from parallel spins. With the full k-points, and relaxed only where that promised a gain, the best other state lies within 0.1 meV per Ce of it. The list leaves out the state without moments, which lies at +679.", "Beside the open 4f shell of trivalent Ce, the gap in r²SCAN+rVV10 usually opens at the 4f levels, and one of this size was typically a third of HSE06's in our tests."]}}